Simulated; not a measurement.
{"formula": "RbMn4O8", "space_group": "C2/m", "property": "band gap", "method": {"name": "HSE06, without phonons or spin–orbit coupling", "program": "dft", "known_error": "In our tests HSE06 and r²SCAN disagreed on which magnets are half-metals, as on Co₂MnSi and Co₂FeSi, and we have no test of one spin's gap against measurement."}, "notes": ["HSE06 exaggerates a metal's splitting of the spins, and can make a half-metal of one that really has no such gap, or no moments.", "The calculation keeps the crystal's symmetry, so it could miss a gap that needs orbitals or charges to order, or atoms to pair.", "The remaining notes are on the crystal's structure and ground state.", "r²SCAN+U can choose the wrong magnetic order, or give one to a crystal that really has none."], "caution": "The crystal's structure or ground state is in some doubt; see the notes after the results.", "structure": {"cell": {"a": 13.852, "b": 2.951, "c": 9.828, "beta": 134.5}, "sites": [["Rb", "2a", 0, 0, 0], ["Mn", "4i", 0.1506, 0, 0.4841], ["Mn", "4i", 0.3362, 0, 0.1844], ["O", "4i", 0.0418, 0, 0.7149], ["O", "4i", 0.2925, 0, 0.9442], ["O", "4i", 0.3411, 0, 0.3824], ["O", "4i", 0.3422, 0, 0.6409]], "relaxed_in": "r²SCAN+U (U = 1.7 eV on Mn)", "starting_structure": "a calculated one from the Materials Project"}, "values": {"band_gap_eV": 0.0, "gap_of_one_spin_eV": 4.32, "sizes_of_the_largest_moments_within_atomic_spheres_μB": {"Mn": 2.99}}, "ground_state": {"method": "r²SCAN+U", "program": "dft", "energy_above_hull_meV_per_atom": 3, "band_gap_eV": 0.0, "magnetic_order": "ferromagnetic"}, "notes_on_the_results": {"notes": ["It is a half-metal in HSE06: the minority spin has a gap of 4.32 eV, with the Fermi level about 2.6 eV above the gap's lower edge.", "In r²SCAN+U it is a half-metal too.", "The remaining notes are on the crystal's structure and ground state.", "The ground state's Fermi level lies about 0.3 eV above a gap of about 1.2 eV, with 1 electron between them for every 13 atoms.", "The crystal comes out as a metal with its U, which suits insulators: a U favours moments, and an order of charges or orbitals that would open a gap can be missed."]}, "run_times": {"this_property": ["HSE06 single point with band energies, 2 runs (13 atoms, 120 k-points, bands at 11 k-points, spin-polarised): 65 to 71 s each on 16 vCPUs (Intel Xeon).", "PBEsol+U single point, 6 runs (13 atoms, 24 k-points, spin-polarised): 10 to 21 s each on 4 vCPUs (Intel Xeon), summing to 84 s.", "PBEsol+U search for the lowest filling of the orbitals (13 atoms, 24 k-points, spin-polarised, light settings): 16 s on 4 vCPUs (Intel Xeon).", "Together these used 43 vCPU-minutes."]}}